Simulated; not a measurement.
{"title": "The resistivity that dilute O adds to LaSi2", "method": "Plane-wave PAW DFT in our DFT code, at 570 eV with a Fermi–Dirac smearing of 0.1 eV. In a small cell of 54 sites, r²SCAN relaxed each defect from one or more shaken starts with no symmetry, and the lowest end was searched for lower electronic and magnetic states in each functional but LAK, which is run without spin, and only where r²SCAN finds no moment. A moment that gains under 0.01 eV is dropped. That form, and up to two within 0.2 eV of it, were then relaxed with their symmetry held in a large cell of 216 sites at the crystal's own lattice, which chose between them. The resistivity is that of a lone defect in the infinite metal, to all orders in the large cell's self-consistent potential (on 3×3×3 k-points), and is averaged over its equivalent sites and orientations. One at.% is one defect for each 100 of the crystal's atoms. PBEsol, RPBE and LAK take the same structure, scaled to their own volume of the crystal. It's the cold, dilute limit, with no phonons, clusters or Kondo effect, and with no spin–orbit coupling unless that is named.", "our tests": "In our r²SCAN tests on about ten symmetric defects in six good metals, a denser mesh or a smearing of 0.04 eV changed the resistivity by at most 2%, and a cell of half the size by at most 4% (or 5% for one very weak scatterer). On 28 impurities' places, about twice as many fresh starts of the same kinds found nothing lower by more than about 0.01 eV, but other kinds of start often did. The functionals' spread is no bound on the error. Every guest between the sites also had a separate search, which began with it in a host atom's place. That found a lower form for about one in twelve, all in compounds, and their records give that form or tell of it. About half of all the guests between the sites also had a wider search in VASP, which led to a form lower than ours for about 4% of them, so some of the rest probably have one too. Where H, B, C, N, O, F, P, S, Cl or Ar stands for a host atom, it was also searched from farther off that site. That found a lower form or pair at about one site in five, as their records say. Other guests had that search only in a few roomy hosts. About 600 of the searched sites also had a wider search in VASP, which led to a still lower form or pair at about 4% of them, so some of the rest probably have one too.", "lab check": "This method passed its lab check on elemental metals. The main method differed from the measured residual resistivities of 67 solutes and vacancies, in 12 elemental metals, by 30% on average, where our limit for passing is 35%. The 6 vacancies were off by a factor of 1.6 on average (5 too high), and the 12 solutes in cobalt by a factor of 1.6 on average (11 too low). The worst was a magnetic solute, too low by a factor of 4.9 in r²SCAN, but within a quarter in three other functionals. The main method differed from 6 less certain values, among them Ru's only two, by a factor of 2.3 on average. We found no measurement for Rh, Ir or a compound.", "host": {"formula": "LaSi2", "structure": "ThSi2 type", "space group": "I4_1/amd (141)", "a, b and c in r²SCAN, Å": [4.372, 4.372, 13.724]}, "defects": [{"defect": "O between the sites", "the added resistivity in the dilute limit, in µΩ·cm per at.%, as a mean over directions": {"r²SCAN": 13.7, "PBEsol": 13.1, "RPBE": 13.9, "LAK": 14.6}, "the methods' range, as % of their mean": 11, "that resistivity along each axis, in r²SCAN": {"a": 12.4, "c": 16.3}, "that resistivity from the small cell, in r²SCAN": {"relaxed": 13.4}, "the relaxed defect, in r²SCAN": {"nearest atoms' distances from it, Å (and those of their sites in the perfect crystal)": ["1 Si at 1.70 (1.54)"], "largest move of a host atom, Å": 0.21, "swelling of the crystal at a fixed number of sites, Å³, from the stress": 9.2, "Bader charge, e": -1.56, "host atoms' median Bader charges, e": {"La": 1.43, "Si": -0.72}}, "search": {"starts": 7, "of which ended in this form": 6, "next lowest ends, in r²SCAN": [{"eV higher, in the small cell": 0.93, "nearest atoms": {"Si": 2}, "shortest distance, Å": 1.77}]}}, {"defect": "O beside a vacancy on the La site", "the added resistivity in the dilute limit, in µΩ·cm per at.%, as a mean over directions": {"r²SCAN": 24.4, "PBEsol": 22.6, "RPBE": 24.6, "LAK": 25.2}, "the methods' range, as % of their mean": 11, "that resistivity along each axis, in r²SCAN": {"a": 22.0, "c": 29.3}, "that resistivity from the small cell, in r²SCAN": {"relaxed": 23.6, "with the host's atoms left on their sites": 22.7}, "the relaxed defect, in r²SCAN": {"nearest atoms' distances from it, Å (and those of their sites in the perfect crystal)": ["1 Si at 1.67 (1.59)"], "largest move of a host atom, Å": 0.24, "distance from the site's middle, Å": 2.58, "swelling of the crystal at a fixed number of sites, Å³, from the stress": 2.1, "Bader charge, e": -1.53, "host atoms' median Bader charges, e": {"La": 1.43, "Si": -0.72}}, "search": {"starts": 6, "of which ended in this form": 4, "next lowest ends, in r²SCAN": [{"eV higher, in the small cell": 0.51, "nearest atoms": {"Si": 2}, "shortest distance, Å": 1.72}, {"eV higher, in the small cell": 0.51, "nearest atoms": {"Si": 2}, "shortest distance, Å": 1.76}]}, "doubts": ["Some of these results are doubtful; see the notes after them."], "notes_on_the_results": {"doubts": ["In r²SCAN it lies 0.3 eV above two separate defects, O between the sites and a vacancy on the La site, so it's probably only metastable against parting into those."]}}, {"defect": "O bound to a vacancy on the Si site", "the added resistivity in the dilute limit, in µΩ·cm per at.%, as a mean over directions": {"r²SCAN": 30.5, "PBEsol": 29.2, "RPBE": 31.7, "LAK": 30.8}, "the methods' range, as % of their mean": 8, "that resistivity along each axis, in r²SCAN": {"a": 29.9, "c": 31.6}, "that resistivity from the small cell, in r²SCAN": {"relaxed": 29.8, "with the host's atoms left on their sites": 29.4}, "the relaxed defect, in r²SCAN": {"nearest atoms' distances from it, Å (and those of their sites in the perfect crystal)": ["1 Si at 1.70 (1.50)"], "largest move of a host atom, Å": 0.21, "distance from the site's middle, Å": 2.54, "swelling of the crystal at a fixed number of sites, Å³, from the stress": 2.4, "Bader charge, e": -1.57, "host atoms' median Bader charges, e": {"La": 1.43, "Si": -0.72}}, "search": {"starts": 6, "of which ended in this form": 5, "next lowest ends, in r²SCAN": [{"eV higher, in the small cell": 0.31, "nearest atoms": {"Si": 1}, "shortest distance, Å": 1.76}]}}], "where it sits": {"about": "Each place's energy over the lowest one's, in eV, with any host atom that it replaces returned to the crystal. Vibrations are left out, and this doesn't say how much dissolves. The energies depend on the host's chemical potentials, and are given at the two outer bounds, where one of its own point defects costs nothing. A compound that forms a second phase first can stop an eV or more short of either. A functional is left out if those defects lack it, or if in it they would form by themselves. A place that is lowest at both bounds is lowest at any composition, and otherwise these don't settle it.", "at the bound that is rich in La": {"between the sites": {"r²SCAN": 0.1, "PBEsol": 0.15, "RPBE": 0.13}, "beside a vacancy on the La site": {"r²SCAN": 2.71, "PBEsol": 3.43, "RPBE": 2.54}, "bound to a vacancy on the Si site": {"r²SCAN": 0.0, "PBEsol": 0.0, "RPBE": 0.0}}, "at the bound that is rich in Si": {"between the sites": {"r²SCAN": 0.0, "PBEsol": 0.0, "RPBE": 0.0}, "beside a vacancy on the La site": {"r²SCAN": 0.29, "PBEsol": 0.36, "RPBE": 0.17}, "bound to a vacancy on the Si site": {"r²SCAN": 1.06, "PBEsol": 1.31, "RPBE": 0.99}}, "halfway between those": {"between the sites": {"r²SCAN": 0.0, "PBEsol": 0.0, "RPBE": 0.0}, "beside a vacancy on the La site": {"r²SCAN": 1.45, "PBEsol": 1.82, "RPBE": 1.29}, "bound to a vacancy on the Si site": {"r²SCAN": 0.48, "PBEsol": 0.58, "RPBE": 0.43}}}, "series": ["The resistivity of O between the sites in conductors for wiring", "The resistivity of foreign atoms between the sites of LaSi2", "The resistivity of O in place of an atom in conductors for wiring", "The resistivity of foreign atoms on the La site of LaSi2", "The resistivity of foreign atoms on the Si site of LaSi2"], "structures, in r²SCAN": {"crystal": {"primitive vectors, Å": [[0.0, -4.3717, 0.0], [-4.3717, 0.0, 0.0], [2.1859, -2.1859, -6.8622]], "atoms, Å": ["La -2.1859 -2.1859 0", "La 0 -2.1859 -3.4311", "Si -2.1859 -4.3717 -2.2624", "Si -2.1859 -2.1859 -5.6935", "Si -2.1859 -4.3717 -4.5998", "Si 0 -4.3717 -1.1687"], "supercell, in primitive vectors": [[3, -3, 0], [3, 3, 0], [2, 1, 2]]}, "O between the sites": {"place in the crystal, Å": [0.646, -2.186, -5.817], "nearest atoms, from there": ["O 0 0 0", "Si 1.702 0 0.08", "La -0.66 0 2.344", "La -0.637 2.154 -1.015", "La -0.637 -2.154 -1.015", "Si 1.68 0 -2.333", "Si 1.622 2.24 1.268", "Si 1.622 -2.24 1.268", "Si -3.045 0 0.11", "Si -0.601 0 -3.336", "Si -2.828 0 -2.216", "Si -2.841 -2.16 1.214", "Si -2.841 2.16 1.214", "La 3.716 0 2.389", "La 3.743 -2.183 -1.05", "La 3.743 2.183 -1.05", "Si 1.563 2.196 3.592", "Si 1.563 -2.196 3.592", "Si 1.558 -4.387 0.12", "Si 1.558 4.387 0.12", "La -0.642 -4.368 2.388", "La -0.642 4.368 2.388", "Si -2.835 -2.181 3.555", "Si -2.835 2.181 3.555", "Si 3.786 0 -3.369", "Si 1.54 4.357 -2.214", "Si 1.54 -4.357 -2.214"]}, "O beside a vacancy on the La site": {"place in the crystal, Å": [-2.186, -2.186, 0.0], "nearest atoms, from there": ["O -2.273 -0.603 -1.054", "Si -0.016 2.128 -2.238", "Si 2.12 -0.004 2.25", "Si -2.119 -0.044 2.264", "Si 0.058 -2.235 -2.307", "Si -2.16 2.15 1.155", "Si 2.177 2.159 1.163", "Si 2.148 2.192 -1.159", "Si 2.178 -2.164 1.165", "Si -2.115 -2.264 -1.095", "Si 2.175 -2.187 -1.158", "Si -2.178 -2.3 1.285", "Si -2.154 2.421 -1.16", "La -2.159 0.024 -3.331", "La 2.16 0 -3.393", "La 0.002 2.158 3.395", "La 0.011 -2.178 3.426", "La -4.34 -0.015 -0.04", "La 4.376 0.001 0.002", "La 0.004 -4.394 0.01", "La 0.014 4.416 0.002", "Si 2.209 -0.001 4.574", "Si -0.004 2.217 -4.57", "Si -2.204 0.001 4.585", "Si 0.007 -2.222 -4.616", "Si -4.32 2.2 -2.254"]}, "O bound to a vacancy on the Si site": {"place in the crystal, Å": [-2.186, -4.372, -2.262], "nearest atoms, from there": ["Si -0.205 0 -2.311", "Si -2.107 0 1.106", "Si 2.133 0 1.154", "O 1.477 0 -2.063", "La 0.005 2.154 2.275", "La 0.005 -2.154 2.275", "La 2.2 2.158 -1.192", "La 2.2 -2.158 -1.192", "La -2.232 -2.176 -1.183", "La -2.232 2.176 -1.183", "Si -2.21 0 3.447", "Si -0.101 2.19 -3.49", "Si -0.101 -2.19 -3.49", "Si 2.218 0 3.475", "Si -0.003 -4.289 -0.013", "Si -0.003 4.289 -0.013", "Si -4.32 0 0.009", "Si 4.34 0 0.017", "Si -4.368 0 -2.339", "Si -0.018 -4.366 -2.355", "Si -0.018 4.366 -2.355", "La 2.139 0 -4.49", "Si 2.18 -4.362 1.101", "Si -2.184 -4.361 1.095", "Si -2.184 4.361 1.095", "Si 2.18 4.362 1.101", "Si 4.564 0 -2.31"]}}, "run_times": ["r²SCAN relaxation of the perfect crystal in our DFT code (6 atoms): 27 s on 8 vCPUs (Intel Xeon).", "r²SCAN relaxations from several starts, without symmetry, in our DFT code, 3 runs (54 to 55 atoms): 1,580 to 2,149 s each on 16 vCPUs (Intel Xeon, Intel Xeon 6975P-C).", "r²SCAN search for lower electronic states in our DFT code, 3 runs (54 to 55 atoms): 181 to 269 s each on 16 vCPUs (AMD EPYC, Intel Xeon).", "PBEsol stresses of the perfect crystal, for its volume, in our DFT code (6 atoms): 59 s on 8 vCPUs (AMD EPYC).", "PBEsol search for lower electronic states in our DFT code, 3 runs (54 to 55 atoms): 111 to 235 s each on 16 vCPUs (AMD EPYC, Intel Xeon 6975P-C).", "RPBE stresses of the perfect crystal, for its volume, in our DFT code (6 atoms): 58 s on 8 vCPUs (AMD EPYC).", "RPBE search for lower electronic states in our DFT code, 3 runs (54 to 55 atoms): 184 to 359 s each on 16 vCPUs (Intel Xeon, Intel Xeon 6975P-C).", "r²SCAN relaxation in our DFT code, 2 runs (216 to 217 atoms): 354 to 586 s each on 16 vCPUs (Intel Xeon).", "r²SCAN residual resistivity in our DFT code, in which at least one calculation stopped for want of memory, 3 runs: 160 to 199 s each on 16 vCPUs (Intel Xeon 6975P-C, Intel Xeon Platinum 8488C).", "r²SCAN residual resistivity in our DFT code, 3 runs (216 to 217 atoms): 43 to 66 s each on one H100.", "PBEsol residual resistivity in our DFT code, in which at least one calculation stopped for want of memory, 3 runs: 123 to 184 s each on 16 vCPUs (AMD EPYC, Intel Xeon, Intel Xeon 6975P-C).", "PBEsol residual resistivity in our DFT code, 3 runs (216 to 217 atoms): 35 to 54 s each on one H100.", "RPBE residual resistivity in our DFT code, in which at least one calculation stopped for want of memory, 3 runs: 75 to 333 s each on 16 vCPUs (AMD EPYC, Intel Xeon).", "RPBE residual resistivity in our DFT code, 3 runs (216 to 217 atoms): 37 to 50 s each on one H100.", "LAK stresses of the perfect crystal, for its volume, in our DFT code (6 atoms): 75 s on 8 vCPUs (AMD EPYC).", "LAK residual resistivity in our DFT code, in which at least one calculation stopped for want of memory, 3 runs: 156 to 215 s each on 16 vCPUs (AMD EPYC 9755, Intel Xeon).", "LAK residual resistivity in our DFT code, 3 runs (216 to 217 atoms): 49 to 63 s each on one H100.", "r²SCAN residual resistivity in our DFT code, 5 runs (54 to 55 atoms): 145 to 295 s each on 16 vCPUs (AMD EPYC, Intel Xeon, Intel Xeon 6975P-C, Intel Xeon Platinum 8488C).", "r²SCAN single point on the perfect supercell in our DFT code, 2 runs (54 to 216 atoms): 20 to 110 s each on 16 vCPUs (AMD EPYC).", "PBEsol single point on the perfect supercell in our DFT code (216 atoms): 99 s on 16 vCPUs (AMD EPYC).", "RPBE single point on the perfect supercell in our DFT code (216 atoms): 96 s on 16 vCPUs (AMD EPYC).", "r²SCAN stresses of the perfect crystal, for its volume, in our DFT code (6 atoms): 72 s on 8 vCPUs (AMD EPYC).", "r²SCAN relaxation in our DFT code, in which at least one calculation stopped for want of memory, 2 runs: 869 to 1,017 s each on 16 vCPUs (Intel Xeon, Intel Xeon 6975P-C).", "r²SCAN relaxation in our DFT code, 2 runs (216 atoms): 23 to 25 s each on one H100."]}